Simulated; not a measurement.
{"material": "amorphous SiO₂/largely crystalline HfO₂ with an oxide layer of Ga, at 10.9×10¹⁴ cations/cm²", "family": "thinner and thicker dipole layers between amorphous silica and largely crystalline hafnia", "design": {"dopant": "Ga", "codopant": null, "share": 50, "cations": 12}, "added_cations_1e14_per_cm2": {"Ga": 10.88}, "method": "Learned potentials made this structure. NEP89 quenched the two films, and PET-MAD relaxed them, and then, with every mass set to 25 u, melted the middle of the stack at 5000 K, held it at 3200 K for 4.5 ps, cooled it to 1400 K in 9 ps and then to 100 K, and relaxed it. r²SCAN at 500 eV (PAW, Γ point, dipole correction) then relaxed it for up to 12 steps, towards 0.12 eV/Å. Atoms tagged 0 stayed where the potentials put them, and those tagged 2 moved as one body. The undoped stacks' and crystalline oxides' values were calculated beforehand in the DFT code, with the same PAW files. A threshold shift is the vacuum step of a blank, which is the same stack with a layer of HfO₂, less this stack's. The blank's layer has as many cations as this one. What HSE06 adds to the blank is taken from a blank with eight. No cell was tested for whether bonds still join the silica to the hafnia.", "check_against_measurements": "At this dose the method failed its check. With La, Al and Y, mean shifts from the blank were 0.37 V off, where predicting no shift gives 0.29, though the three came out in the measured order. From the stack with no layer, which wasn't the check's zero, they were 0.20 V off. The measured values were interpolated or scaled from other doses, and the other elements and quantities are unchecked at this one. No measured shift was compared for Ga.", "limits": "There is no silicon channel, gate metal or fixed charge, and the layer was put at the interface by hand. The potentials have no explicit long-range electrostatics. PET-MAD's energies favour large dipoles more than r²SCAN's do, so it probably exaggerates differences between layers. The slab's free faces can set its gap. The melt's height is fixed by an assumed volume for each oxide, which the added thickness mostly repeats.", "note": "This is one small glass. Its step scatters from glass to glass by 0.6 to 1.2 V, depending on the layer, so only the mean of many is a prediction. A state's shares are as the DFT code divides it among the atoms, and another division would give other shares.", "zero_of_the_shifts": "The blank only adds HfO₂ to HfO₂, which should shift nothing, yet its vacuum step lies 0.41 ± 0.05 V from that of the stack with no layer, for an unknown cause. So the zero of these shifts is unsure by about that much, and those from the blank were mostly more negative than the measured ones.", "threshold_shift_of_all_cells_V": {"mean": 0.132, "standard_error": 0.076, "cells": 128, "mean_from_the_stack_with_no_layer": 0.542}, "r2SCAN": {"vacuum_step_hafnia_less_silica_eV": -2.531, "slab_gap_eV": 3.713, "highest_filled_state_shares": {"O": 0.94, "Si": 0.01, "Hf": 0.0, "Ga": 0.06}, "lowest_empty_state_shares": {"O": 0.51, "Si": 0.01, "Hf": 0.32, "Ga": 0.16}, "threshold_shift_V": 1.093, "largest_force_left_eV_per_angstrom": 0.102, "dopants": {"Ga": {"effective_coordination_number": 4.19, "oxygen_bond_angstrom": 1.875, "share_of_its_oxygens_on_Si": 0.27, "share_of_its_oxygens_on_Hf": 0.68}}, "Si_O_Si_bridges": 43, "oxygens_on_one_Si": 10, "O_O_bonds": 0}, "structure_from_the_learned_potentials": {"cell_angstrom": [10.5, 10.5, 30.0], "elements": "O Si Si O O Si Si O O Si O O O O O O Si Si O O O O O Si O O O O O Si O O Si Si Si O O O O O Si O Si O O Si O Si O O O O O O Si Si Si O Si O Si O O O O O Si Si Si O O O O O Hf O O O O O Hf O Hf O Hf O O O O Hf O O O O O Hf O Hf Hf O Hf O O Hf Hf O O O O Hf O O Hf O O Hf Hf O Hf Hf O Hf Hf O O O Hf O O O O Hf O Hf O O Hf Hf O O O O O O O O Ga O Ga O Ga O O Ga Ga O Ga O O O Ga O O O Ga Ga O Ga Ga Ga O O O O", "tags": "100010010110110111110011000011111010011100101100100110011100101100100111222212212121221211222221122221211212112212211212111111212112211222111111111111111111111111111111111111", "positions_angstrom": [[1.165, 2.826, 11.006], [0.858, 0.258, 6.799], [0.683, 7.931, 6.451], [0.767, 7.976, 8.081], [4.363, 8.335, 15.89], [5.648, 7.048, 6.706], [1.409, 3.101, 6.864], [9.883, 6.544, 15.04], [6.904, 7.275, 5.653], [3.754, 0.784, 11.408], [0.359, 9.249, 12.435], [8.52, 2.298, 8.326], [7.061, 2.106, 13.437], [4.785, 1.672, 12.273], [2.857, 6.079, 8.171], [4.492, 9.903, 11.005], [0.892, 5.889, 14.789], [6.384, 1.447, 12.134], [10.378, 7.185, 10.87], [1.973, 8.995, 10.366], [10.346, 3.455, 6.606], [1.143, 9.414, 5.917], [2.444, 0.342, 12.259], [9.823, 8.62, 11.339], [4.306, 6.373, 6.05], [8.108, 4.556, 7.105], [7.948, 8.412, 7.738], [8.141, 2.042, 5.853], [8.436, 8.36, 12.011], [7.802, 2.672, 9.76], [9.863, 4.788, 11.555], [0.824, 5.338, 9.477], [2.837, 6.664, 12.63], [8.178, 8.204, 6.117], [5.957, 9.27, 11.307], [1.36, 10.481, 8.322], [1.685, 6.778, 5.923], [3.279, 1.565, 10.08], [6.552, 9.19, 9.778], [1.643, 6.948, 15.819], [8.206, 0.493, 6.407], [6.148, 6.028, 7.854], [10.248, 3.209, 11.69], [6.993, 0.261, 7.502], [1.434, 6.072, 13.281], [1.914, 9.343, 11.975], [1.627, 2.932, 8.451], [8.802, 3.104, 6.93], [9.972, 9.48, 9.947], [5.395, 8.51, 7.435], [6.852, 3.969, 9.356], [9.028, 2.581, 10.826], [2.822, 6.396, 11.019], [9.749, 0.4, 6.921], [2.838, 5.842, 6.577], [2.316, 2.832, 9.884], [9.969, 5.771, 10.266], [5.926, 8.066, 12.379], [6.639, 9.308, 8.17], [1.596, 1.596, 6.231], [6.883, 2.052, 15.06], [2.412, 4.269, 6.291], [2.777, 8.274, 12.806], [6.712, 1.806, 10.58], [9.667, 7.594, 5.928], [8.064, 9.692, 5.412], [2.435, 5.571, 9.667], [0.899, 9.18, 9.172], [7.376, 5.182, 8.422], [8.625, 5.831, 9.321], [10.402, 2.722, 13.217], [3.204, 4.175, 9.966], [4.566, 6.575, 22.776], [4.236, 8.324, 24.587], [3.087, 10.075, 24.162], [7.044, 4.825, 24.541], [0.481, 6.586, 19.124], [9.489, 8.328, 24.585], [7.087, 10.078, 22.582], [3.024, 2.324, 14.411], [0.423, 1.325, 23.055], [1.206, 9.652, 15.608], [5.68, 4.824, 23.063], [9.208, 9.926, 19.46], [3.09, 3.074, 24.159], [1.792, 4.83, 24.538], [0.715, 3.07, 18.964], [7.093, 6.569, 22.58], [1.155, 0.101, 18.647], [7.463, 10.007, 20.49], [4.563, 3.075, 22.768], [4.562, 10.077, 22.777], [9.814, 6.578, 22.772], [1.791, 1.325, 24.528], [9.488, 4.83, 24.588], [1.954, 10.048, 20.409], [5.633, 6.558, 19.044], [8.343, 6.575, 24.165], [5.678, 1.327, 23.066], [9.486, 1.321, 24.583], [8.341, 3.076, 24.17], [6.774, 10.38, 12.223], [1.838, 3.079, 22.575], [2.027, 3.072, 20.513], [5.353, 9.778, 16.898], [7.093, 3.075, 22.583], [5.554, 3.191, 18.889], [9.814, 3.079, 22.779], [10.07, 4.591, 17.266], [9.852, 4.886, 19.31], [9.808, 10.075, 22.767], [7.047, 8.324, 24.533], [8.136, 6.919, 16.547], [1.838, 10.072, 22.574], [1.842, 6.574, 22.575], [7.117, 3.138, 20.46], [7.177, 6.474, 20.438], [4.232, 1.329, 24.587], [9.795, 1.317, 19.234], [3.09, 6.574, 24.163], [3.148, 4.709, 19.983], [4.866, 1.267, 19.097], [4.494, 4.942, 18.372], [4.443, 5.804, 16.458], [4.199, 9.561, 18.601], [0.677, 1.289, 20.918], [0.429, 4.829, 23.06], [3.151, 6.826, 18.558], [1.794, 8.327, 24.532], [7.036, 8.618, 17.072], [0.67, 8.439, 20.793], [8.341, 10.074, 24.164], [7.044, 1.329, 24.542], [1.988, 6.601, 20.393], [4.341, 1.078, 17.085], [4.234, 4.821, 24.582], [0.427, 8.328, 23.057], [5.676, 8.326, 23.063], [0.742, 4.796, 20.937], [5.874, 1.378, 20.916], [5.937, 4.783, 20.984], [8.472, 6.441, 18.743], [8.428, 4.777, 20.718], [3.094, 3.643, 17.358], [9.41, 0.653, 17.234], [9.68, 8.224, 17.286], [8.392, 3.741, 16.956], [8.389, 1.431, 20.675], [1.208, 3.643, 17.054], [5.935, 8.419, 20.872], [7.455, 8.248, 13.49], [1.195, 4.379, 15.243], [8.38, 8.095, 20.681], [8.264, 9.988, 16.421], [9.717, 8.09, 19.276], [8.505, 3.081, 18.761], [0.752, 0.343, 16.83], [8.714, 8.921, 14.941], [4.048, 6.103, 13.533], [3.128, 8.313, 20.695], [0.03, 8.314, 15.572], [6.867, 7.017, 14.788], [8.285, 2.561, 15.649], [0.995, 2.033, 16.19], [1.278, 2.622, 14.36], [4.601, 8.057, 19.593], [6.499, 0.115, 18.718], [3.92, 2.542, 15.931], [5.086, 6.653, 14.882], [3.165, 7.186, 16.749], [5.656, 2.939, 15.577], [7.309, 5.171, 16.796], [6.719, 0.448, 15.67], [3.171, 1.379, 20.215]]}, "structure_after_r2SCAN": {"cell_angstrom": [10.5, 10.5, 30.0], "elements": "O Si Si O O Si Si O O Si O O O O O O Si Si O O O O O Si O O O O O Si O O Si Si Si O O O O O Si O Si O O Si O Si O O O O O O Si Si Si O Si O Si O O O O O Si Si Si O O O O O Hf O O O O O Hf O Hf O Hf O O O O Hf O O O O O Hf O Hf Hf O Hf O O Hf Hf O O O O Hf O O Hf O O Hf Hf O Hf Hf O Hf Hf O O O Hf O O O O Hf O Hf O O Hf Hf O O O O O O O O Ga O Ga O Ga O O Ga Ga O Ga O O O Ga O O O Ga Ga O Ga Ga Ga O O O O", "tags": "100010010110110111110011000011111010011100101100100110011100101100100111222212212121221211222221122221211212112212211212111111212112211222111111111111111111111111111111111111", "positions_angstrom": [[0.978, 2.813, 10.977], [0.858, 0.258, 6.799], [0.683, 7.931, 6.451], [0.767, 7.976, 8.081], [4.136, 8.546, 15.583], [5.648, 7.048, 6.706], [1.409, 3.101, 6.864], [9.602, 6.819, 14.677], [6.904, 7.275, 5.653], [3.586, 0.798, 11.383], [0.21, 9.214, 12.439], [8.52, 2.298, 8.326], [6.932, 2.288, 13.14], [4.644, 1.671, 12.221], [2.857, 6.079, 8.171], [4.326, 9.953, 10.89], [0.601, 6.129, 14.501], [6.227, 1.459, 11.97], [10.302, 7.184, 10.862], [1.9, 9.022, 10.417], [10.346, 3.455, 6.606], [1.143, 9.414, 5.917], [2.31, 0.364, 12.288], [9.715, 8.624, 11.259], [4.306, 6.373, 6.05], [8.108, 4.556, 7.105], [7.948, 8.412, 7.738], [8.141, 2.042, 5.853], [8.278, 8.399, 11.818], [7.694, 2.609, 9.698], [9.684, 4.754, 11.439], [0.764, 5.358, 9.447], [2.716, 6.724, 12.501], [8.178, 8.204, 6.117], [5.762, 9.295, 11.195], [1.36, 10.481, 8.322], [1.685, 6.778, 5.923], [3.121, 1.586, 10.08], [6.483, 9.239, 9.752], [1.339, 7.206, 15.51], [8.206, 0.493, 6.407], [6.148, 6.028, 7.854], [10.038, 3.18, 11.614], [6.993, 0.261, 7.502], [1.255, 6.172, 13.032], [1.774, 9.368, 12.012], [1.627, 2.932, 8.451], [8.802, 3.104, 6.93], [9.947, 9.493, 9.899], [5.395, 8.51, 7.435], [6.852, 3.969, 9.356], [8.831, 2.466, 10.835], [2.774, 6.539, 10.895], [9.749, 0.4, 6.921], [2.838, 5.842, 6.577], [2.187, 2.868, 9.923], [9.901, 5.79, 10.216], [5.719, 8.055, 12.2], [6.639, 9.308, 8.17], [1.596, 1.596, 6.231], [6.644, 2.336, 14.74], [2.412, 4.269, 6.291], [2.679, 8.319, 12.821], [6.538, 1.706, 10.393], [9.667, 7.594, 5.928], [8.064, 9.692, 5.412], [2.37, 5.601, 9.64], [0.899, 9.18, 9.172], [7.376, 5.182, 8.422], [8.579, 5.902, 9.275], [10.122, 2.715, 13.144], [3.066, 4.206, 10.087], [4.069, 6.926, 22.358], [3.739, 8.676, 24.169], [2.59, 10.426, 23.744], [6.548, 5.176, 24.123], [0.087, 6.911, 18.753], [8.992, 8.679, 24.167], [6.591, 10.43, 22.164], [2.828, 2.788, 14.059], [-0.073, 1.676, 22.637], [0.931, 9.93, 15.253], [5.184, 5.176, 22.645], [8.729, 10.264, 19.023], [2.594, 3.426, 23.741], [1.296, 5.182, 24.12], [0.313, 3.393, 18.578], [6.596, 6.92, 22.162], [0.74, 0.386, 18.304], [7.008, 10.355, 20.093], [4.067, 3.426, 22.35], [4.065, 10.429, 22.359], [9.318, 6.93, 22.354], [1.294, 1.676, 24.11], [8.991, 5.182, 24.17], [1.547, 10.378, 20.032], [5.253, 6.958, 18.645], [7.847, 6.927, 23.747], [5.182, 1.679, 22.648], [8.989, 1.672, 24.165], [7.845, 3.428, 23.752], [6.566, 10.378, 12.197], [1.341, 3.43, 22.157], [1.599, 3.391, 20.12], [5.051, 10.087, 16.52], [6.597, 3.427, 22.165], [5.204, 3.469, 18.489], [9.317, 3.43, 22.361], [9.685, 4.937, 16.926], [9.423, 5.231, 18.941], [9.311, 10.427, 22.348], [6.55, 8.676, 24.115], [7.873, 7.216, 16.253], [1.341, 10.424, 22.156], [1.346, 6.926, 22.157], [6.691, 3.453, 20.044], [6.75, 6.851, 20.042], [3.736, 1.681, 24.169], [9.376, 1.633, 18.837], [2.593, 6.926, 23.745], [2.711, 5.056, 19.671], [4.418, 1.576, 18.68], [4.159, 5.236, 18.149], [4.132, 6.021, 16.219], [3.776, 9.91, 18.185], [0.227, 1.646, 20.519], [-0.068, 5.181, 22.642], [2.766, 7.168, 18.219], [1.298, 8.678, 24.114], [6.751, 8.94, 16.732], [0.204, 8.802, 20.39], [7.845, 10.426, 23.746], [6.547, 1.681, 24.124], [1.58, 6.918, 19.995], [4.029, 1.4, 16.664], [3.738, 5.172, 24.164], [-0.069, 8.68, 22.639], [5.179, 8.678, 22.645], [0.28, 5.11, 20.541], [5.418, 1.703, 20.511], [5.437, 5.13, 20.511], [8.112, 6.844, 18.408], [7.949, 5.124, 20.31], [2.78, 3.938, 17.12], [9.11, 0.978, 16.826], [9.406, 8.562, 16.925], [8.01, 4.072, 16.602], [7.949, 1.754, 20.287], [0.868, 3.936, 16.766], [5.462, 8.782, 20.481], [7.24, 8.449, 13.257], [0.848, 4.624, 14.995], [7.936, 8.469, 20.327], [7.974, 10.271, 16.073], [9.333, 8.461, 18.917], [8.119, 3.392, 18.398], [0.442, 0.602, 16.477], [8.443, 9.209, 14.609], [3.887, 6.085, 13.388], [2.691, 8.655, 20.322], [-0.251, 8.599, 15.168], [6.649, 7.233, 14.565], [8.032, 2.878, 15.326], [0.842, 2.285, 15.947], [1.071, 2.856, 14.144], [4.148, 8.407, 19.18], [6.062, 0.427, 18.331], [3.688, 2.935, 15.606], [4.903, 6.788, 14.672], [2.884, 7.442, 16.391], [5.434, 3.269, 15.209], [6.941, 5.506, 16.55], [6.441, 0.751, 15.349], [2.736, 1.706, 19.824]]}, "run_times": ["melt and quench of 2 cells with the learned potential PET-MAD, 64 runs (174 atoms): 2,351 to 6,699 s each on 4 vCPUs (AMD EPYC, Intel Xeon).", "r²SCAN relaxation, 128 runs (174 atoms): 99 to 1,350 s each on 16 vCPUs (AMD EPYC, Intel Xeon).", "HSE06 single point, 4 runs (174 atoms): 418 to 975 s each on 16 vCPUs (AMD EPYC, Intel Xeon)."]}